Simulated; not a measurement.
{"formula": "Zr7Bi", "space_group": "Fm-3m", "property": "relaxed structure and formation energy", "method": {"name": "r²SCAN", "program": "our DFT code", "known_error": "On alloys and other crystals with few anions or none in our tests, it missed measured formation enthalpies by 0.05 eV per atom and volumes by 1.5% on average. Its competing phases and elements may have used any of our builds. Put on one zero, their energies agreed within 0.13 meV per atom in nine of ten, but about one magnetic run in fifty ended in another state."}, "notes": ["A learned potential took the relaxation's first steps, and DFT finished it. No distortion of lower symmetry was looked for, except any that an order of spins or orbitals brings, so the crystal may be unstable against one.", "The values with spin–orbit coupling rest on a further run, with no atom moved. All the others leave it out. In our tests on six compounds, our DFT code and VASP differed by 0.01 eV per atom on average in the coupling's effect on the formation energy.", "The hull is built from a list of measured and predicted phases of these elements, in the same method. Most of those were relaxed by a learned potential and then loosely by DFT, which in a few left the potential's cell as it was.", "In our tests the cohesive energies of 22 transition metals missed by 0.4 eV per atom on average, and a compound carries its elements' errors in proportion.", "Without spin–orbit coupling, which lowers free atoms of Tl, Pb, Bi and Po, the cohesive energy is too high.", "The states at the Fermi level are averaged over about 0.1 eV.", "A label such as Zr1 counts that element's sites, in the structure's order.", "The formation energy is relative to ω-Zr (lower in r²SCAN than its usual form) and rhombohedral Bi.", "Our list of phases has no other structure of this formula, so none was compared."], "structure": {"cell": {"a": 9.043}, "sites": [["Zr", "4a", 0, 0, 0], ["Zr", "24d", 0, 0.25, 0.25], ["Bi", "4b", 0.5, 0.5, 0.5]], "relaxed_in": "r²SCAN", "before_relaxation": {"source": "a calculated one from the Alexandria database", "space_group": "Fm-3m", "cell": {"a": 9.051}, "sites": [["Zr", "4a", 0, 0, 0], ["Zr", "24d", 0, 0.25, 0.25], ["Bi", "4b", 0.5, 0.5, 0.5]]}}, "values": {"formation_energy_eV_per_atom": -0.103, "energy_above_hull_meV_per_atom": 59, "cohesive_energy_eV_per_atom": 5.37, "band_gap_eV": 0.0, "states_at_fermi_level_per_eV_per_atom": 1.28, "unenhanced_sommerfeld_coefficient_mJ_per_K2_per_mol_of_atoms": 3.01, "density_g_per_cm3": 7.61, "volume_Å3_per_atom": 23.11, "magnetic_order": "none", "formation_energy_with_spin_orbit_eV_per_atom": -0.086, "band_gap_with_spin_orbit_eV": 0.0, "states_at_fermi_level_with_spin_orbit_per_eV_per_atom": 1.28, "dimensions_of_bonding": 3, "is_polar": false, "nearest_neighbours_Å": {"Zr–Bi": 3.2, "Zr–Zr": 3.2}, "neighbours": {"Zr1": "12 Zr at 3.20 Å [cuboctahedron]", "Zr2": "10 Zr at 3.20 Å and 2 Bi at 3.20 Å [cuboctahedron]", "Bi": "12 Zr at 3.20 Å [cuboctahedron]"}, "lowest_mixture_of_other_formulas": [{"formula": "Zr3Bi", "space_group": "I-4", "share_of_atoms": 0.5, "formation_energy_eV_per_atom": -0.324, "structure_is_from": "the Materials Project"}, {"formula": "Zr", "share_of_atoms": 0.5}], "energy_above_that_mixture_meV_per_atom": 59}, "notes_on_the_results": {"notes": ["The relaxed crystal is itself among the listed phases, one from Alexandria.", "No lower state came from starting with parallel or opposed spins."]}, "run_times": {"relaxation_and_ground_state": ["The learned potential PET-MAD, first guess at the structure, which DFT may not use (8 atoms): 12 s on 4 vCPUs (AMD EPYC).", "Our DFT code, r²SCAN single point, 12 runs: from 6 s (8 atoms, 6×6×6 k-mesh, light settings) to 41 s (16 atoms, 108 k-points, spin-polarised, light settings) on 4 vCPUs (AMD EPYC), summing to 2.9 min.", "Our DFT code, r²SCAN single point (16 atoms, 108 k-points, spin-polarised, light settings): 10 s on 16 vCPUs (AMD EPYC).", "Our DFT code, r²SCAN relaxation (8 atoms, 6×6×6 k-mesh, 4 steps): 9 s on 4 vCPUs (AMD EPYC).", "Our DFT code, r²SCAN single point with band energies (8 atoms, 6×6×6 k-mesh, bands at 68 k-points): 13 s on 4 vCPUs (AMD EPYC).", "Our DFT code, r²SCAN single point with density of states (8 atoms, 5×5×5 k-mesh, 10×10×10 k-mesh for the density of states): 10 s on 4 vCPUs (AMD EPYC).", "Our DFT code, r²SCAN+SOC single point with density of states (8 atoms, 5×5×5 k-mesh, 10×10×10 k-mesh for the density of states): 12 s on 16 vCPUs (AMD EPYC).", "Together these used 20 vCPU-minutes."]}}